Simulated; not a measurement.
{"formula": "RbAuSe", "space_group": "Cmcm", "property": "point defect", "of": {"defect": "Sr on Au's site"}, "method": {"name": "r²SCAN+rVV10 supercell at one k-point, searched from several starting structures in PBEsol, corrected for its size, and set against HSE06's band edges", "program": "VASP 6.6.1, with our DFT code for the band edges and the permittivity, and pydefect 0.10.1 for the correction"}, "notes": ["Charges from +1 to −3 were calculated, in a supercell of 48 atoms whose images lie 12.6 Å apart. There, at one mean-value k-point, away from Γ, VASP relaxed 17 defect structures with PBEsol, and then, with r²SCAN+rVV10, the best at each charge that the defect held. A relaxation stops, often at its first step in the second functional, once it is predicted to gain under 4 meV more in the first or 8 meV in the second, and that gain is counted. One that runs out of steps may have up to 50 meV left. The size correction (after Kumagai and Oba) uses a static permittivity of 5.3 to 9.5 by axis.", "Only the nearest neighbours are listed, so longer bonds may be left out.", "The remaining notes are on the crystal's structure and ground state.", "The gap in r²SCAN+rVV10 is typically 20 to 30% too narrow, by our tests.", "With spin–orbit coupling a gap in r²SCAN+rVV10 is usually too narrow, so it needn't be nearer the real one than the gap without."], "caution": "Some of these results are doubtful; see the notes after them.", "values": {"stable_charges": null, "transition_levels": null, "formation_energy_with_fermi_level_at_valence_band_top_eV": null, "formation_energy_with_fermi_level_in_mid_gap_eV": null}, "structure": {"cell": {"a": 6.719, "b": 8.348, "c": 6.688}, "sites": [["Rb", "4c", 0, 0.3686, 0.25], ["Au", "4a", 0, 0, 0], ["Se", "4c", 0, 0.788, 0.25]], "relaxed_in": "r²SCAN+rVV10", "starting_structure": "a measured one from the Crystallography Open Database"}, "ground_state": {"method": "r²SCAN+rVV10", "program": "our DFT code", "energy_above_hull_meV_per_atom": 0, "magnetic_order": "none"}, "notes_on_the_results": {"notes": ["The band edges are HSE06's, by our DFT code, 2.7 eV apart. Aligned by the mean electrostatic potential, HSE06's valence-band top lies 0.37 eV below r²SCAN+rVV10's, and its conduction-band bottom 0.19 eV above r²SCAN+rVV10's, whose gap is 2.10 eV with the supercell's settings. These values leave out spin–orbit coupling, which narrows the ground state's gap by 0.10 eV. Unless it is said below, a deep level stays put while those edges move, so its depth changes by that edge's shift.", "The defect's levels aren't settled, since at a charge of −1, −2 and −3 the whole cell rearranged. Started from the same rearrangement, the perfect supercell gains nothing that matters in PBEsol, so the rearrangement is the defect's own, and reaches too far for this cell.", "The study goes on without counting those runs of the defect, so none of the numbers below is settled. That leaves no calculated state at a charge of −2 and −3, though one there may be stable. It may lie far lower, so any formation energy below may be far too high, and any charge beyond those that were calculated is a guess. As the Fermi level rises through the gap, the defect's charge goes from +1 to 0. (+1/0) lies 1.98 eV above the valence-band top and 0.68 eV below the conduction-band bottom: its electron traps itself on and around one Au (one with 2 Se neighbours). That comes from the closed shell's own orbital, counted from the band edge, which avoids the self-interaction that spreads such a carrier. This level moves with that edge, so HSE06's shift is no part of its depth. In our tests an electron that spreads this far over its neighbours came out up to 1 eV deeper than in HSE06, where that charge often wasn't stable. A missing state could only deepen the donor level.", "At a charge of +1, it has 4 Se at 2.88 to 3.15 Å and 2 Au at 3.45 to 3.48 Å, where Au had 2 Se at 2.43 Å and 2 Au at 3.34 Å, and lies 1.3 Å off the site. At a charge of 0 the defect has the trapped electron. 33% of its orbital is on one Au, with 32% in all on two Se and 6% on one Sr nearby. The Au's 2 bonds to Se, of 2.43 Å, lengthen by between 0.18 and 0.25 Å. The angle between those two bonds closes from 173° to 154°.", "Formation energy, not settled: 2.58 eV with the Fermi level in mid-gap (1.25 eV at the valence-band top and 3.23 eV at the conduction-band bottom), under the conditions of growth that favour the defect most, with chemical potentials, counted from the elements at 0 K, of −3.94 eV for Sr and 0.00 eV for Au, in equilibrium with elemental Au, solid Rb₃AuSe₂ (structure by analogy) and solid SrSe from the Materials Project.", "At a charge of 0 the defect can capture a hole from the valence-band top, which frees 1.98 eV. Its luminescence isn't settled, since its levels aren't, so these numbers are only for information. The atoms then move, by 8.4 amu^½ Å in mass-weighted distance, and give 0.81 eV to phonons, so the emission peaks at 1.17 eV. Of that relaxation, 0.14 eV is the correction for the cell's size, mostly for the ions' polarisation beyond it. The motion and its forces are only those within the cell. By the forces that set off that motion, the phonons' mean energy is 15 meV, and so the Huang–Rhys factor is 54. That makes the band 0.26 eV wide at half its height in the cold, and 0.49 eV at 300 K. The two states' parabolas cross 0.42 eV up, which is the classical barrier to capture without light. Any error in HSE06's gap passes into these energies.", "At a charge of 0, −1, −2 and −3 at least one starting structure didn't settle, or rearranged the whole cell, and is left out.", "These further numbers aren't settled. States at a charge of −1, −2 and −3 aren't counted, since the whole cell rearranged. If they are counted, then by r²SCAN+rVV10's own states, at +1, 0, −1, −2 and −3, without the trapped one, (+1/−3) lies 0.45 eV below the conduction-band bottom, the uncounted state at a charge of −1 misses being stable by 0.13 eV and the uncounted state at a charge of −2 misses being stable by 0.79 eV."], "on_the_method": {"known_error": "Twenty donors' levels were 0.15 eV from measured ones on average, but the seven deeper than 0.1 eV were 0.4 off and the worst 1.4; formation energies were 0.5 eV off for Schottky and Frenkel pairs, nearly all in halides, and a like calculation of neutral oxygen vacancies was 0.8 eV off."}}, "run_times": {"this_property": ["Our DFT code, r²SCAN single point, 2 runs (6 atoms): 6 s (60 k-points) and 6 s (192 k-points) on 4 vCPUs (AMD EPYC).", "Our DFT code, r²SCAN single point with band energies, 4 runs (6 atoms, 60 k-points): from 6 s to 8 s (both of those: bands at 16 k-points) on 4 vCPUs (AMD EPYC), summing to 29 s.", "Our DFT code, HSE06 single point with band energies (6 atoms, 64 k-points, bands at 3 k-points): 50 s on 16 vCPUs (AMD EPYC).", "Our DFT code, r²SCAN single point with band energies (6 atoms, 108 k-points, bands at 4 k-points): 8 s on 4 vCPUs (AMD EPYC).", "Our DFT code, r²SCAN DFPT Γ-point phonons, permittivity and Born charges with their ground state (6 atoms, 72 k-points, further k-points of its own for the field's response): 24 s on 16 vCPUs (AMD EPYC).", "pydefect, finite-size charge corrections, 26 runs: 2 to 3 s each on 4 vCPUs, summing to 66 s.", "Its runs, timed or not, include those on the perfect crystal, and any on an element, but not those behind its hull of competing phases."]}}